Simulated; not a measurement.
{"formula": "Ag5PdSe5", "space_group": "C2/m", "property": "orbital make-up of the electronic states", "method": {"name": "r²SCAN, with Löwdin's projections of the states", "program": "our DFT code", "known_error": "In our tests on 61 crystals, our DFT code and VASP agreed within 0.05 eV on a centre and 1 point on a share nine times in ten, but another choice of orbitals often changes a share by 10 to 60% of itself, and typically moves a centre by 0.1 eV, or by 0.3 for an early metal's d and 0.7 for a metal's p."}, "notes": ["Our DFT code projects the states on free atoms' orbitals, made orthogonal by Löwdin's method, and our own script averages over energy, so counts and shares are approximate.", "A shell's centre is the mean energy of the middle 80% of its filled states, over all its element's atoms, and its marks are the means around their 10% and 90% points. Its count includes its share of the bonds, so a formally empty shell has one too.", "Energies are from the Fermi level, and states are counted down to −12 eV, or −17 for Se 4p. A shell may have gaps between its marks, so its centre is a mean and needn't be a level. Weight in a distant band can pull a mark far out, and the centre too.", "Densities of states are of both spins, and are converged to about 5%, except beside narrow peaks and in dips. Those at the Fermi level are averaged over about 0.1 eV, so beside a steep edge they take in its tail.", "The rest of the states lies in shells that aren't named, such as most elements' outer s, or in no orbital, as between the atoms. Most metals' empty p shells aren't projected on, so their neighbours' counts and shares take in part of that weight.", "These states are calculated without spin–orbit coupling, which would split Se 4p."], "values": {"filled_shells": {"Ag 4d": {"electrons_per_atom": 9.8, "centre_eV": -4.19, "lower_mark_eV": -5.3, "upper_mark_eV": -2.8}, "Pd 4d": {"electrons_per_atom": 8.9, "centre_eV": -3.31, "lower_mark_eV": -5.2, "upper_mark_eV": -1.7}, "Se 4p": {"electrons_per_atom": 4.6, "centre_eV": -3.3, "lower_mark_eV": -5.7, "upper_mark_eV": -0.8}}, "states_at_the_fermi_level_per_eV_per_atom": 0.35, "mean_states_per_eV_per_atom_in_ranges_from_the_fermi_level": {"−1.5 to 0 eV": 0.5, "−0.3 to 0 eV": 0.35, "0 to 0.3 eV": 0.38, "0 to 1.5 eV": 0.3}, "shares_at_the_fermi_level_percent": {"Se 4p": 65, "Ag 4d": 18, "Pd 4d": 8, "the rest": 10}, "states_at_the_fermi_level_per_eV_per_atom_of_its_element": {"Ag 4d": 0.14, "Pd 4d": 0.3, "Se 4p": 0.51}}, "structure": {"cell": {"a": 12.256, "b": 5.292, "c": 7.588, "beta": 108.51}, "sites": [["Ag", "2a", 0, 0, 0], ["Ag", "4i", 0.3416, 0, 0.6897], ["Ag", "4i", 0.3539, 0, 0.141], ["Pd", "2c", 0, 0, 0.5], ["Se", "2d", 0, 0.5, 0.5], ["Se", "4i", 0.1429, 0, 0.3291], ["Se", "4i", 0.1602, 0, 0.8204]], "relaxed_in": "r²SCAN", "starting_structure": "a calculated one from the Alexandria database"}, "ground_state": {"method": "r²SCAN", "program": "our DFT code", "energy_above_hull_meV_per_atom": 65, "magnetic_order": "none"}, "notes_on_the_results": {"notes": ["Within 1.5 eV of the Fermi level the density of states, per eV and atom and averaged over about 0.1 eV, is highest (0.82) at −1.20 eV. Within 1.5 eV of the Fermi level it is lowest (0.18) at +1.35 eV."]}, "run_times": {"this_property": ["Our DFT code, r²SCAN single point with density of states (11 atoms, 320 k-points, 1,764-point k-mesh for the density of states): 2.5 min on 16 vCPUs (Intel Xeon)."]}}